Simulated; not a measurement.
{"formula": "InAl3(BO3)4", "space_group": "R32", "property": "Bader charges", "method": {"name": "r²SCAN, with Bader's analysis of the density", "program": "our DFT code", "known_error": "In our tests on over 100 crystals, our DFT code's and VASP's mean charges of an element differed by 0.01 e in the median, and by about 0.3 e at most, in perchlorates, where our DFT code's match a calculation with all the electrons."}, "notes": ["Sites are numbered by element in the order of the structure's list, and are given only where an element's atoms differ by 0.05 e or more.", "A Bader charge is not an oxidation state: in a salt it's usually smaller, and in an alloy it also counts how the atoms share the space.", "Our own script averages the atoms' charges, and gives any maximum of the density on a bond between two like atoms of a non-metal or metalloid to those atoms.", "The remaining notes are on the crystal's structure and ground state.", "The gap in r²SCAN is typically 20 to 30% too narrow, by our tests."], "values": {"mean_charges_e": {"In": 2.04, "Al": 2.61, "B": 2.44, "O": -1.63}, "charges_of_unlike_sites_e": {"O1": -1.68, "O2": -1.68, "O3": -1.59}, "mean_basin_volumes_Å3": {"In": 12.1, "Al": 3.2, "B": 1.4, "O": 12.4}}, "structure": {"cell": {"a": 9.249, "c": 7.129}, "sites": [["In", "3a", 0, 0, 0], ["Al", "9d", 0.556, 0, 0], ["B", "3b", 0, 0, 0.5], ["B", "9e", 0.446, 0, 0.5], ["O", "9e", 0.5932, 0, 0.5], ["O", "9e", 0.8513, 0, 0.5], ["O", "18f", 0.0324, 0.2145, 0.1828]], "relaxed_in": "r²SCAN", "starting_structure": "a calculated one from the Alexandria database"}, "ground_state": {"method": "r²SCAN", "program": "our DFT code", "energy_above_hull_meV_per_atom": 10, "magnetic_order": "none"}, "run_times": {"this_property": ["Our DFT code, r²SCAN single point with Bader charges (20 atoms, 208 k-points): 26 s on 4 vCPUs (AMD EPYC)."]}}